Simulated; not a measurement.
{"formula": "Y2Ru3Si5", "space_group": "Ibam", "property": "relaxed structure and formation energy", "method": {"name": "r²SCAN", "program": "dft", "known_error": "On alloys and other crystals with few anions or none in our tests, it missed measured formation enthalpies by 0.05 eV per atom and volumes by 1.5% on average. Its competing phases and elements may have used any of our builds. Put on one zero, their energies agreed within 0.13 meV per atom in nine of ten, but about one magnetic run in fifty ended in another state."}, "notes": ["A learned potential took the relaxation's first steps, and DFT finished it. No distortion of lower symmetry was looked for, except any that an order of spins or orbitals brings, so the crystal may be unstable against one.", "The hull is built from a list of measured and predicted phases of these elements, in the same method. Most of those were relaxed by a learned potential and then loosely by DFT, which in a few left the potential's cell as it was.", "In our tests the cohesive energies of 22 transition metals missed by 0.4 eV per atom on average, and a compound carries its elements' errors in proportion.", "The states at the Fermi level are averaged over about 0.1 eV.", "A label such as Ru1 counts that element's sites, in the structure's order.", "The formation energy is relative to hcp Y (ferromagnetic in r²SCAN, unlike the real metal; the moments lower that metal by about 40 meV per Y atom), hcp Ru and diamond Si."], "values": {"formation_energy_eV_per_atom": -0.888, "energy_above_hull_meV_per_atom": 8, "cohesive_energy_eV_per_atom": 5.94, "band_gap_eV": 0.0, "states_at_fermi_level_per_eV_per_atom": 0.16, "unenhanced_sommerfeld_coefficient_mJ_per_K2_per_mol_of_atoms": 0.37, "density_g_per_cm3": 6.37, "volume_Å3_per_atom": 16.21, "magnetic_order": "none", "dimensions_of_bonding": 3, "is_polar": false, "nearest_neighbours_Å": {"Ru–Si": 2.37, "Y–Si": 2.96}, "neighbours": {"Y": "10 Si at 2.96 to 3.31 Å and 6 Ru at 3.10 to 3.35 Å", "Ru1": "6 Si (4 at 2.43 and 2 at 2.52 Å), 2 Ru at 2.79 Å and 4 Y at 3.35 Å", "Ru2": "5 Si (1 at 2.37 and 4 at 2.42 Å) and 4 Y (2 at 3.10, 1 at 3.13 and 1 at 3.14 Å)", "Si1": "4 Ru at 2.42 Å, 2 Si at 2.79 Å and 4 Y at 3.10 Å", "Si2": "3 Ru (2 at 2.42 and 1 at 2.52 Å), 4 Si (2 at 2.53 and 2 at 2.79 Å) and 4 Y (2 at 3.06 and 2 at 3.24 Å)", "Si3": "3 Ru (1 at 2.37 and 2 at 2.43 Å), 2 Si at 2.53 Å and 4 Y (1 at 2.96, 2 at 2.99 and 1 at 3.31 Å)"}, "shortest_distances_of_other_pairs_Å": {"Y–Y": 3.96}, "lowest_mixture_of_other_formulas": [{"formula": "YRuSi2", "space_group": "P2_1/m", "share_of_atoms": 0.6, "formation_energy_eV_per_atom": -0.899, "structure_is_by_analogy": true}, {"formula": "YRu2Si2", "space_group": "I4/mmm", "share_of_atoms": 0.25, "formation_energy_eV_per_atom": -0.97, "structure_is_from": "the Materials Project"}, {"formula": "RuSi2", "space_group": "Cmce", "share_of_atoms": 0.15, "formation_energy_eV_per_atom": -0.566, "structure_is_from": "the Materials Project"}], "energy_above_that_mixture_meV_per_atom": -22}, "structure": {"cell": {"a": 9.598, "b": 12.096, "c": 5.585}, "sites": [["Y", "8j", 0.2322, 0.3651, 0], ["Ru", "4a", 0, 0, 0.25], ["Ru", "8j", 0.0933, 0.6456, 0], ["Si", "4b", 0.5, 0, 0.25], ["Si", "8g", 0, 0.2085, 0.25], ["Si", "8j", 0.1675, 0.0963, 0]], "relaxed_in": "r²SCAN", "before_relaxation": {"source": "a guess, made by putting other elements into another crystal's structure, and relaxing or resizing it with learned potentials", "space_group": "Ibam", "cell": {"a": 9.624, "b": 12.104, "c": 5.571}, "sites": [["Y", "8j", 0.2349, 0.3665, 0], ["Ru", "4a", 0, 0, 0.25], ["Ru", "8j", 0.0927, 0.6437, 0], ["Si", "4b", 0.5, 0, 0.25], ["Si", "8g", 0, 0.2091, 0.25], ["Si", "8j", 0.1665, 0.0973, 0]]}}, "notes_on_the_results": {"notes": ["The crystal lies 8 meV per atom above another structure of this formula, one built by analogy with a form of Sm₂Ru₃Si₅, in space group P4/mnc. That structure has a formation energy of −0.897 eV per atom and 16.1 Å³ per atom, and is listed with 40 atoms in its primitive cell. On its own mesh of k-points, that structure's gap is zero in r²SCAN.", "The relaxed crystal is itself among the listed phases, one built by analogy with a form of Tb₂Ru₃Si₅.", "No lower state came from starting with parallel spins.", "It has no gap, as the valence and conduction bands overlap, by at least 0.52 eV."]}, "run_times": {"relaxation_and_ground_state": ["The learned potential PET-MAD, first guess at the structure, which DFT may not use (20 atoms): 11 s on 4 vCPUs (AMD EPYC).", "r²SCAN single point, 2 runs (20 atoms): 9 s (135 k-points, light settings) and 15 s (32 k-points, spin-polarised) on 4 vCPUs (AMD EPYC).", "r²SCAN single point, 3 runs (20 atoms): from 7 s (288 k-points) to 11 s (135 k-points, spin-polarised, light settings) on 16 vCPUs (AMD EPYC), summing to 27 s.", "r²SCAN relaxation (20 atoms, 135 k-points, 6 steps): 15 s on 16 vCPUs (AMD EPYC).", "r²SCAN single point with band energies, 3 runs (20 atoms, 144 k-points): from 7 s (bands at 19 k-points) to 42 s (bands at 400 k-points) on 16 vCPUs (AMD EPYC), summing to 64 s.", "Together these used 31 vCPU-minutes."]}}